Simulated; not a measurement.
{"material": "amorphous SiO₂/largely crystalline HfO₂ with an oxide layer of W", "family": "dipole layers between amorphous silica and largely crystalline hafnia", "design": {"dopant": "W", "codopant": null, "share": 50}, "added_cations_1e14_per_cm2": {"W": 7.26}, "method": "Learned potentials made this structure. NEP89 quenched the two films, and PET-MAD relaxed them, and then, with every mass set to 25 u, melted the middle of the stack at 5000 K, held it at 3200 K for 4.5 ps, cooled it to 1400 K in 9 ps and then to 100 K, and relaxed it. r²SCAN at 500 eV (PAW, Γ point, dipole correction) then relaxed it for up to 12 steps, towards 0.12 eV/Å. Atoms tagged 0 stayed where the potentials put them, and those tagged 2 moved as one body. The undoped stacks' and crystalline oxides' values were calculated beforehand in the DFT code, with the same PAW files. A threshold shift is the vacuum step of a blank, which is the same stack with a layer of HfO₂, less this stack's.", "check_against_measurements": "This method missed its check: for six elements, differences between mean shifts were 0.32 V off, where 0.25 was allowed and predicting no change gives 0.44. That supports a large change's direction, and not its size. The other quantities are unchecked. No measured shift was compared for W.", "limits": "There is no silicon channel, gate metal or fixed charge, and the layer was put at the interface by hand. The potentials have no explicit long-range electrostatics. PET-MAD's energies favour large dipoles more than r²SCAN's do, so it probably exaggerates differences between layers. The slab's free faces can set its gap. The melt's height is fixed by an assumed volume for each oxide, which the added thickness mostly repeats.", "note": "This is one small glass. Its step scatters from glass to glass by 0.6 to 1.2 V, depending on the layer, so only the mean of many is a prediction. A state's shares are as the DFT code divides it among the atoms, and another division would give other shares.", "zero_of_the_shifts": "The blank only adds HfO₂ to HfO₂, which should shift nothing, yet its vacuum step lies 0.26 ± 0.05 V from that of the stack with no layer, for an unknown cause. So the zero of these shifts is unsure by about that much, and those from the blank were mostly more negative than the measured ones. This layer's mean shift is negative from the blank and positive from the stack with no layer, so the calculation doesn't show which way it moves a threshold.", "threshold_shift_of_all_cells_V": {"mean": -0.239, "standard_error": 0.08, "cells": 127, "mean_from_the_stack_with_no_layer": 0.022}, "r2SCAN": {"vacuum_step_hafnia_less_silica_eV": -0.819, "slab_gap_eV": 2.219, "highest_filled_state_shares": {"O": 0.95, "Si": 0.0, "Hf": 0.05, "W": 0.0}, "lowest_empty_state_shares": {"O": 0.4, "Si": 0.0, "Hf": 0.02, "W": 0.57}, "threshold_shift_V": -0.564, "largest_force_left_eV_per_angstrom": 0.189, "dopants": {"W": {"effective_coordination_number": 4.69, "oxygen_bond_angstrom": 1.846, "share_of_its_oxygens_on_Si": 0.15, "share_of_its_oxygens_on_Hf": 0.58}}, "Si_O_Si_bridges": 45, "oxygens_on_one_Si": 6, "O_O_bonds": 0}, "structure_from_the_learned_potentials": {"cell_angstrom": [10.5, 10.5, 31.0], "elements": "O O O O O O O O Si O Si O O O Si O Si O O Si O Si O O Si Si Si O O O Si O O O Si O Si O O O Si O O O O O O O O Si Si Si Si O Si O O O O Si O O Si O Si O Si O O O Si Si Hf O O Hf Hf O O O O Hf O O O O O Hf O Hf O O O O Hf O O Hf O Hf O Hf O O O O O O Hf O O O O Hf Hf Hf O Hf O O Hf O O O Hf O Hf O O O Hf Hf O O Hf O Hf O O O Hf O Hf O O W O O W O O W O O W O O O O O O O O O W W O O O W O O O O O W", "tags": "00101010110110110010100000011110010101010110100010100010111100111010101121212222121221211112112121121212221122221211212211212212212211211112121111111111111111111111111111111111", "positions_angstrom": [[5.346, 7.885, 5.696], [6.791, 5.822, 6.097], [8.852, 9.128, 9.565], [0.037, 2.566, 6.912], [1.842, 3.647, 14.013], [3.437, 4.273, 8.331], [7.74, 4.109, 12.776], [1.665, 0.792, 5.944], [3.854, 8.217, 11.656], [6.41, 2.297, 11.316], [1.586, 2.216, 6.706], [7.347, 4.726, 10.234], [0.242, 8.138, 11.597], [2.336, 8.826, 7.442], [8.358, 0.216, 9.493], [1.772, 3.516, 10.126], [7.77, 0.373, 6.544], [4.191, 5.452, 6.072], [6.386, 3.199, 14.862], [1.474, 7.513, 7.919], [3.83, 1.747, 12.528], [8.383, 5.905, 6.366], [7.542, 0.557, 8.14], [5.347, 9.317, 7.892], [9.937, 8.491, 6.156], [5.214, 8.133, 9.007], [2.143, 9.734, 6.081], [10.374, 2.838, 11.686], [2.788, 5.593, 16.335], [4.031, 8.371, 10.052], [10.499, 1.256, 11.276], [5.153, 6.782, 8.092], [8.458, 3.424, 8.231], [1.848, 0.242, 13.906], [2.932, 2.97, 9.146], [7.21, 10.434, 10.655], [5.375, 6.476, 6.494], [8.254, 8.448, 12.12], [8.534, 5.994, 7.991], [2.618, 7.244, 11.891], [9.028, 3.075, 6.733], [4.053, 2.637, 15.864], [9.948, 4.759, 9.81], [8.937, 9.77, 6.245], [0.861, 5.489, 11.66], [9.098, 7.178, 5.619], [3.725, 9.862, 5.64], [1.899, 6.135, 7.139], [9.665, 1.132, 9.861], [8.52, 4.809, 9.101], [7.64, 8.846, 10.658], [2.922, 4.879, 6.9], [5.168, 9.394, 6.264], [10.449, 7.977, 7.61], [9.744, 9.029, 12.479], [0.84, 8.941, 5.377], [6.516, 7.921, 9.987], [1.591, 0.84, 11.345], [9.783, 0.149, 12.24], [2.704, 0.529, 12.519], [6.382, 10.398, 5.831], [2.355, 1.893, 8.092], [1.25, 6.973, 11.106], [4.108, 2.315, 10.009], [6.749, 3.907, 11.513], [8.192, 1.866, 6.036], [4.78, 2.555, 11.459], [2.261, 3.598, 6.108], [1.501, 7.134, 9.506], [8.988, 4.465, 5.881], [0.482, 4.126, 10.867], [7.49, 4.349, 14.377], [3.849, 2.526, 25.198], [9.698, 9.309, 19.143], [2.56, 4.279, 25.568], [5.324, 7.731, 20.345], [1.184, 4.278, 24.098], [0.061, 9.529, 23.802], [7.841, 6.022, 23.607], [7.836, 9.523, 23.607], [2.549, 7.418, 17.972], [3.846, 9.526, 25.199], [10.236, 8.953, 14.045], [5.314, 6.027, 23.8], [5.0, 7.776, 25.619], [9.948, 2.873, 20.82], [2.587, 9.527, 23.615], [5.613, 4.353, 20.399], [6.742, 5.772, 14.424], [9.808, 2.926, 16.62], [4.496, 9.643, 19.81], [7.805, 7.775, 25.56], [9.155, 0.42, 21.425], [7.309, 0.237, 19.104], [1.183, 7.779, 24.1], [9.21, 7.878, 21.478], [2.555, 0.777, 25.57], [2.944, 9.691, 21.579], [1.36, 7.878, 22.012], [3.851, 6.026, 25.196], [4.328, 9.586, 16.744], [6.435, 4.278, 24.093], [3.858, 7.795, 21.674], [10.246, 7.779, 25.623], [5.002, 4.277, 25.62], [2.557, 7.779, 25.571], [6.529, 0.901, 21.882], [1.39, 4.308, 21.946], [9.094, 9.526, 25.191], [2.591, 6.03, 23.614], [0.064, 2.529, 23.802], [5.31, 9.529, 23.803], [1.342, 5.767, 19.894], [9.096, 2.528, 25.192], [5.571, 1.033, 20.154], [3.21, 2.668, 18.088], [4.997, 0.778, 25.622], [2.825, 2.736, 21.47], [7.804, 0.779, 25.556], [10.244, 0.778, 25.62], [2.808, 9.475, 18.25], [7.324, 9.029, 17.269], [7.807, 4.28, 25.569], [6.523, 7.775, 21.927], [6.427, 0.778, 24.09], [7.838, 2.536, 23.608], [10.388, 9.407, 21.214], [0.067, 6.03, 23.807], [10.249, 4.276, 25.622], [1.348, 0.486, 21.977], [1.181, 0.778, 24.098], [9.096, 6.026, 25.194], [1.871, 3.118, 19.645], [10.126, 4.095, 18.234], [6.43, 7.778, 24.09], [3.958, 4.435, 21.657], [2.551, 6.141, 21.471], [4.026, 6.17, 19.772], [1.564, 9.582, 16.442], [2.589, 2.524, 23.616], [7.988, 6.375, 21.563], [5.312, 2.529, 23.802], [8.209, 2.1, 21.552], [9.318, 5.298, 20.512], [3.547, 7.551, 14.526], [8.76, 10.337, 18.085], [4.317, 2.677, 19.927], [9.73, 1.346, 18.081], [2.901, 3.985, 15.305], [5.208, 7.703, 18.231], [2.596, 0.873, 18.156], [6.089, 1.933, 16.211], [1.7, 3.307, 16.7], [6.871, 2.723, 20.057], [4.99, 6.709, 14.132], [3.586, 9.698, 12.233], [7.781, 2.142, 16.794], [6.624, 6.094, 19.985], [4.193, 5.01, 14.302], [4.401, 4.493, 18.024], [0.059, 1.48, 15.389], [3.916, 0.95, 21.572], [8.831, 4.076, 15.286], [5.145, 6.681, 16.275], [0.491, 10.227, 15.211], [0.2, 4.298, 19.946], [5.25, 1.717, 17.84], [5.096, 7.388, 12.382], [1.752, 9.373, 19.948], [5.776, 8.586, 16.52], [6.112, 8.273, 14.776], [6.8, 4.406, 21.992], [9.472, 9.914, 16.345], [6.182, 0.349, 15.532], [5.109, 4.174, 11.768], [3.903, 6.261, 17.732]]}, "structure_after_r2SCAN": {"cell_angstrom": [10.5, 10.5, 31.0], "elements": "O O O O O O O O Si O Si O O O Si O Si O O Si O Si O O Si Si Si O O O Si O O O Si O Si O O O Si O O O O O O O O Si Si Si Si O Si O O O O Si O O Si O Si O Si O O O Si Si Hf O O Hf Hf O O O O Hf O O O O O Hf O Hf O O O O Hf O O Hf O Hf O Hf O O O O O O Hf O O O O Hf Hf Hf O Hf O O Hf O O O Hf O Hf O O O Hf Hf O O Hf O Hf O O O Hf O Hf O O W O O W O O W O O W O O O O O O O O O W W O O O W O O O O O W", "tags": "00101010110110110010100000011110010101010110100010100010111100111010101121212222121221211112112121121212221122221211212211212212212211211112121111111111111111111111111111111111", "positions_angstrom": [[5.346, 7.885, 5.696], [6.791, 5.822, 6.097], [8.856, 9.193, 9.603], [0.037, 2.566, 6.912], [1.924, 4.066, 13.811], [3.437, 4.273, 8.331], [7.666, 4.395, 12.778], [1.665, 0.792, 5.944], [3.792, 8.418, 11.572], [6.401, 2.421, 11.429], [1.586, 2.216, 6.706], [7.336, 4.767, 10.208], [0.255, 8.238, 11.674], [2.336, 8.826, 7.442], [8.347, 0.269, 9.499], [1.79, 3.565, 10.133], [7.77, 0.373, 6.544], [4.191, 5.452, 6.072], [6.324, 3.799, 14.958], [1.474, 7.513, 7.919], [3.771, 1.936, 12.504], [8.383, 5.905, 6.366], [7.542, 0.557, 8.14], [5.347, 9.317, 7.892], [9.937, 8.491, 6.156], [5.214, 8.133, 9.007], [2.143, 9.734, 6.081], [10.342, 2.946, 11.673], [2.909, 6.02, 16.464], [3.989, 8.442, 9.972], [10.464, 1.377, 11.221], [5.153, 6.782, 8.092], [8.458, 3.424, 8.231], [1.784, 0.515, 13.796], [2.932, 2.97, 9.146], [7.189, 10.507, 10.653], [5.375, 6.476, 6.494], [8.257, 8.553, 12.144], [8.534, 5.994, 7.991], [2.638, 7.359, 11.87], [9.028, 3.075, 6.733], [3.964, 3.223, 15.805], [9.958, 4.795, 9.786], [8.937, 9.77, 6.245], [0.852, 5.585, 11.638], [9.098, 7.178, 5.619], [3.725, 9.862, 5.64], [1.899, 6.135, 7.139], [9.623, 1.235, 9.818], [8.52, 4.809, 9.101], [7.628, 8.917, 10.682], [2.922, 4.879, 6.9], [5.168, 9.394, 6.264], [10.449, 7.977, 7.61], [9.74, 9.164, 12.515], [0.84, 8.941, 5.377], [6.519, 7.978, 9.99], [1.556, 0.994, 11.222], [9.767, 0.272, 12.187], [2.643, 0.734, 12.428], [6.382, 10.398, 5.831], [2.355, 1.893, 8.092], [1.244, 7.077, 11.122], [4.143, 2.347, 9.988], [6.708, 4.051, 11.528], [8.192, 1.866, 6.036], [4.764, 2.684, 11.446], [2.261, 3.598, 6.108], [1.48, 7.199, 9.518], [8.988, 4.465, 5.881], [0.502, 4.208, 10.856], [7.474, 4.824, 14.345], [3.798, 3.255, 25.08], [9.584, 10.037, 19.067], [2.509, 5.008, 25.45], [5.32, 8.437, 20.255], [1.132, 5.007, 23.98], [0.01, 10.257, 23.683], [7.79, 6.75, 23.489], [7.784, 10.252, 23.489], [2.778, 8.105, 17.923], [3.794, 10.255, 25.08], [10.183, 9.228, 14.091], [5.263, 6.756, 23.682], [4.948, 8.505, 25.501], [9.806, 3.742, 20.756], [2.536, 10.255, 23.497], [5.54, 5.044, 20.269], [6.761, 6.268, 14.297], [9.978, 3.486, 16.504], [4.409, 10.292, 19.634], [7.754, 8.504, 25.441], [9.088, 1.244, 21.294], [7.266, 0.932, 19.057], [1.131, 8.508, 23.982], [9.154, 8.64, 21.451], [2.503, 1.505, 25.452], [2.857, 10.355, 21.462], [1.339, 8.605, 21.876], [3.8, 6.755, 25.078], [4.299, 10.085, 16.704], [6.383, 5.007, 23.975], [3.831, 8.505, 21.559], [10.195, 8.508, 25.505], [4.95, 5.006, 25.502], [2.506, 8.508, 25.453], [6.454, 1.645, 21.768], [1.332, 5.033, 21.807], [9.043, 10.255, 25.073], [2.54, 6.759, 23.496], [0.012, 3.258, 23.684], [5.259, 10.258, 23.685], [1.409, 6.435, 19.727], [9.045, 3.256, 25.073], [5.496, 1.695, 20.046], [3.174, 3.382, 18.023], [4.946, 1.507, 25.504], [2.732, 3.394, 21.359], [7.753, 1.508, 25.438], [10.193, 1.506, 25.502], [2.696, 10.187, 18.156], [7.28, 9.842, 17.121], [7.756, 5.009, 25.45], [6.506, 8.497, 21.816], [6.376, 1.507, 23.972], [7.787, 3.264, 23.49], [10.263, 10.206, 21.132], [0.015, 6.758, 23.689], [10.197, 5.005, 25.504], [1.294, 1.236, 21.864], [1.13, 1.507, 23.98], [9.044, 6.754, 25.076], [1.796, 3.786, 19.512], [10.09, 4.735, 18.113], [6.379, 8.507, 23.972], [3.91, 5.087, 21.552], [2.526, 6.849, 21.359], [4.071, 6.834, 19.722], [1.522, 10.078, 16.385], [2.538, 3.253, 23.498], [7.98, 7.092, 21.458], [5.26, 3.258, 23.684], [8.07, 2.918, 21.429], [9.35, 6.214, 20.248], [3.54, 8.079, 14.396], [8.687, 11.082, 17.987], [4.212, 3.311, 19.826], [9.793, 2.02, 17.973], [2.872, 4.515, 15.15], [5.468, 8.229, 18.138], [2.581, 1.598, 17.896], [6.062, 2.407, 16.145], [1.553, 3.958, 16.494], [6.76, 3.406, 19.885], [5.023, 7.268, 14.089], [3.493, 9.904, 12.08], [7.779, 2.34, 16.653], [6.608, 6.781, 19.946], [4.152, 5.576, 14.254], [4.664, 5.113, 18.097], [0.1, 1.937, 15.252], [3.845, 1.6, 21.451], [8.816, 4.557, 15.233], [5.172, 7.25, 16.182], [0.414, 10.654, 15.143], [0.145, 5.06, 19.816], [5.212, 2.284, 17.758], [5.129, 7.773, 12.298], [1.639, 10.157, 19.817], [5.78, 9.179, 16.456], [6.095, 8.823, 14.682], [6.852, 5.036, 21.847], [9.455, 10.47, 16.296], [5.925, 0.902, 15.316], [5.06, 4.316, 11.692], [4.031, 6.844, 17.691]]}, "run_times": ["melt and quench of 2 cells with the learned potential PET-MAD, 64 runs (176 atoms): 2,266 to 5,828 s each on 4 vCPUs (AMD EPYC, Intel Xeon).", "r²SCAN relaxation, 126 runs (176 atoms): 113 to 816 s each on 16 vCPUs (AMD EPYC, Intel Xeon).", "HSE06 single point, 4 runs (176 atoms): 574 to 992 s each on 16 vCPUs (AMD EPYC, Intel Xeon).", "r²SCAN relaxation (176 atoms): 554 s on 16 vCPUs (AMD EPYC)."]}